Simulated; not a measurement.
{"formula": "YSc3O6", "space_group": "P2_1/m", "property": "point defect", "of": {"defect": "Zr on Sc's site", "site": ["Sc", "2e", 0.677, 0.25, 0.0091]}, "method": {"name": "DD-RSH-CAM supercell at one k-point, with the atoms held where r²SCAN left them after a search in PBEsol, and corrected for its size", "program": "VASP 6.6.1, with our DFT code for the band gap and the permittivities, and pydefect 0.10.1 for the correction", "known_error": "Seventeen donors' levels were 0.19 eV from measured ones on average, but the six deeper than 0.1 eV were 0.4 off and the worst 1.7."}, "notes": ["Only the nearest neighbours are listed, so longer bonds may be left out.", "The remaining notes are on the crystal's structure and ground state.", "The gap in r²SCAN is typically 20 to 30% too narrow, by our tests."], "caution": "Some of these results are doubtful; see the notes after them.", "structure": {"cell": {"a": 8.65, "b": 3.183, "c": 8.791, "beta": 108.04}, "sites": [["Y", "2e", 0.0567, 0.25, 0.1948], ["Sc", "2e", 0.1676, 0.25, 0.5907], ["Sc", "2e", 0.4519, 0.25, 0.3308], ["Sc", "2e", 0.677, 0.25, 0.0091], ["O", "2e", 0.1179, 0.25, 0.9559], ["O", "2e", 0.3975, 0.25, 0.5584], ["O", "2e", 0.465, 0.25, 0.102], ["O", "2e", 0.7219, 0.25, 0.7703], ["O", "2e", 0.7949, 0.25, 0.2573], ["O", "2e", 0.9243, 0.25, 0.5924]], "relaxed_in": "r²SCAN", "starting_structure": "a calculated one from the Alexandria database"}, "values": {"host_band_gap_eV": 5.42, "stable_charges": [1, 0], "transition_levels": [{"charges": "+1/0", "above_valence_band_eV": 5.39, "below_conduction_band_eV": 0.04, "kind": "shallow donor"}]}, "ground_state": {"method": "r²SCAN", "program": "our DFT code", "energy_above_hull_meV_per_atom": 42, "magnetic_order": "none"}, "notes_on_the_results": {"notes": ["Charges from +1 to −1 were calculated, in a supercell of 80 atoms whose images lie 10.2 Å apart. There, at one mean-value k-point, away from Γ, VASP relaxed ten defect structures with PBEsol, and then, with r²SCAN, the best at each charge that the defect held. A relaxation stops, often at its first step in the second functional, once it is predicted to gain under 4 meV more in the first or 8 meV in the second, and that gain is counted. One that runs out of steps may have up to 50 meV left. The size correction (after Kumagai and Oba) uses a static permittivity of 18 to 22 by axis. Of three sites it is on the one that is lowest at a charge of +1, by 0.37 and 0.46 eV in PBEsol. Its other charges were started only there, and on another site its levels may differ.", "VASP then ran DD-RSH-CAM on two of the defect's structures and on the perfect cell, with the atoms held. Those are the states that were stable in r²SCAN or might become so, and the hybrid hasn't tested any other charge. The valence-band top is the perfect cell's highest level, moved by r²SCAN's step from its k-point to the true top, and the gap of 5.4 eV is DD-RSH-CAM's by our DFT code. DD-RSH-CAM's share of exact exchange falls from 100% at short range to 22% at long range, which is the inverse of the crystal's electronic permittivity, and is half way between at 0.3 Å.", "As the Fermi level rises through the gap, the defect's charge goes from +1 to 0. (+1/0) is shallow: no deeper state of its electron was found, and a hydrogen-like model with a calculated band mass of 1 free-electron masses binds it by roughly 0.036 eV. No negative state was found to be stable in the gap.", "Counting from the valence-band top, the study from r²SCAN's energies, in HSE06's gap of 4.3 eV, has (+1/0) shallow, about 0.036 eV from the conduction-band bottom by a hydrogen-like model.", "At a charge of +1, it has 7 O at 2.07 to 2.27 Å, where Sc had 7 O at 2.06 to 2.33 Å.", "In DD-RSH-CAM some of the charge is in a band at a charge of 0, so that state is left out.", "Where Zr has a partly filled d or f shell, its levels are less sure, since its structures and spins are r²SCAN's, and a hybrid too can misplace such a shell. At a charge of −1 the extra electrons spread widely from each of the search's usual starting structures that settled in PBEsol, whose conduction band lies too low. So four distorted starting structures were relaxed again at a k-point where that band lies 0.21 eV higher. None gave a settled structure with those electrons localised in the gap. A DX centre isn't ruled out.", "These further numbers aren't settled. A state at a charge of 0 isn't counted, since some of the charge is in a band. If it is counted, then by DD-RSH-CAM's own states, at +1 and 0, (+1/0) lies 0.14 eV below the conduction-band bottom. The energy of so spread an electron depends on the cell. At its one k-point, the perfect crystal's lowest empty level lies 0.44 eV above the conduction-band bottom, and the electron gains up to 0.40 eV by exchange with itself.", "A shallow level's depth isn't the hybrid's own, since the model takes its mass and permittivity from the study in r²SCAN. In our tests on nine oxides of Zn, Cd or main-group metals, DD-RSH-CAM's gap was always wider than the measured one, by 0.7 eV on average. So this gap may be too wide, and levels may lie nearer one edge or both than is given."]}, "run_times": {"this_property": ["Our DFT code, r²SCAN DFPT permittivity and Born charges with their ground state (20 atoms, 48 k-points, further k-points of its own for the field's response): 3 s on one H100 GPU.", "Our DFT code, RPA@r²SCAN dielectric matrix at one q-point with its ground state (20 atoms, 3 k-points, 960 empty bands, 150 eV screening cutoff): 13 s on 16 vCPUs (AMD EPYC).", "Our DFT code, DD-RSH-CAM single point (20 atoms, 30 k-points): 44 s on 16 vCPUs (AMD EPYC).", "Our DFT code, r²SCAN single point (20 atoms, 48 k-points): 11 s on 4 vCPUs (Intel Xeon 6975P-C).", "Our DFT code, HSE06 single point (20 atoms, 30 k-points): 38 s on 16 vCPUs (Intel Xeon).", "Our DFT code, r²SCAN single point with band energies (20 atoms, 84 k-points, bands at 4 k-points): 5 s on 16 vCPUs (AMD EPYC).", "Our DFT code, r²SCAN DFPT Γ-point phonons, permittivity and Born charges with their ground state (20 atoms, 48 k-points, further k-points of its own for the field's response): 5 s on one H100 GPU.", "pydefect, finite-size charge corrections, 13 runs: 2 to 3 s each on 4 vCPUs, summing to 34 s.", "Its runs, timed or not, include those on the perfect crystal, and the semilocal search for the defect's structures."]}}